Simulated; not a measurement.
{"formula": "KLiIn2Br8", "space_group": "I-4m2", "property": "effective masses", "method": {"name": "r²SCAN+rVV10 without spin–orbit coupling or phonons, as the bare bands' conductivity masses, averaged over each edge's carriers at 300 K", "program": "The DFT code and BoltzTraP2 26.3.1", "known_error": "We have no test on bands as narrow as its holes', whose masses depend strongly on the functional, and whose real carriers often hop as small polarons, while in our tests the electrons' masses of 12 semiconductors were 8% off HSE06's."}, "notes": ["A carrier's mass is the harmonic mean over directions.", "The distance to the next band is the least at one k-point, among the states within 0.1 eV of the edge.", "Spin–orbit coupling on its heavy atoms can change the masses markedly.", "The remaining notes are on the crystal's structure and ground state.", "The gap of a halide in r²SCAN+rVV10 is typically 25 to 35% too narrow, by our tests."], "caution": "The crystal's structure or ground state is in some doubt; see the notes after the results.", "values": {"electron_mass_mₑ": 0.42, "electron_masses_by_direction_mₑ": {"in the ab plane": 0.55, "along c": 0.29}, "electron_density_of_states_mass_mₑ": 0.43, "effective_density_of_conduction_states_at_300_K_per_cm3": 7.1e+18, "conduction_bottom_at": "Γ", "distance_to_the_next_conduction_band_eV": 1.01, "hole_mass_mₑ": 3.7, "hole_masses_by_direction_mₑ": {"in the ab plane": 6.8, "along c": 1.9}, "hole_density_of_states_mass_mₑ": 9.1, "effective_density_of_valence_states_at_300_K_per_cm3": 6.9e+20, "valence_top_at": "Γ", "distance_to_the_next_valence_band_eV": 0.0}, "structure": {"cell": {"a": 10.038, "c": 8.626}, "sites": [["K", "2a", 0, 0, 0], ["Li", "2c", 0, 0.5, 0.25], ["In", "2b", 0, 0, 0.5], ["In", "2d", 0, 0.5, 0.75], ["Br", "8i", 0.1991, 0, 0.6779], ["Br", "8i", 0.3136, 0, 0.0564]], "relaxed_in": "r²SCAN+rVV10", "starting_structure": "a calculated one from the Alexandria database"}, "ground_state": {"method": "r²SCAN+rVV10", "program": "dft", "energy_above_hull_meV_per_atom": 112, "magnetic_order": "none"}, "notes_on_the_results": {"notes": ["The remaining notes are on the crystal's structure and ground state.", "The crystal's relaxation moved far from the starting structure.", "The crystal's strongest bonds, judged by their lengths, formed chains before its relaxation, and now form a three-dimensional network."]}, "run_times": {"this_property": ["r²SCAN+rVV10 single point with band energies, 2 runs (12 atoms, 3×3×3 k-mesh): 5 s (bands at 1 k-point) and 8 s (bands at 18 k-points) on 4 vCPUs (AMD EPYC).", "r²SCAN+rVV10 single point with band energies, 5 runs (12 atoms, 3×3×3 k-mesh): from 9 s (bands at 156 k-points) to 41 s (bands at 320 k-points) on 16 vCPUs, summing to 88 s.", "BoltzTraP2, band interpolation and Boltzmann transport (12 atoms, 9 bands, 320 irreducible k-points): 7 s on 4 vCPUs (AMD EPYC).", "Together these used 25 vCPU-minutes."]}}